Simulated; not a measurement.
{"formula": "MgInBi", "space_group": "Pnma", "property": "plasma frequency and Fermi velocity", "method": {"name": "r²SCAN+rVV10", "program": "The DFT code and BoltzTraP2 26.3.1", "known_error": "In our tests on 28 metals, its plasma frequencies missed the measured ones by 13% in the median and were mostly too high, most of all in the magnets Fe and FeSn, at 1.7 and 2.6 times the measured."}, "notes": ["BoltzTraP2 interpolated the bands from 720 irreducible k-points. The sums over the Fermi surface are at 300 K, without spin–orbit coupling. The plasma frequency is Drude's, unscreened. All electrons are taken to have one mean free path λ, which isn't calculated. Correlations that make electrons heavier are left out."], "structure": {"cell": {"a": 8.158, "b": 4.921, "c": 8.38}, "sites": [["Mg", "4c", 0.1252, 0.25, 0.0688], ["In", "4c", 0.0084, 0.25, 0.6943], ["Bi", "4c", 0.2504, 0.25, 0.403]], "relaxed_in": "r²SCAN+rVV10", "starting_structure": "a calculated one from the Alexandria database"}, "values": {"plasma_frequency_eV": 3.32, "rms_fermi_velocity_1e5_m_per_s": 7.8, "resistivity_times_mean_free_path_1e-16_ohm_m2": 37.5, "lowest_plasma_frequency_eV": 2.96, "highest_plasma_frequency_eV": 3.63, "resistivity_times_mean_free_path_along_best_axis_1e-16_ohm_m2": 32.0, "resistivity_times_mean_free_path_along_worst_axis_1e-16_ohm_m2": 44.5}, "ground_state": {"method": "r²SCAN+rVV10", "program": "dft", "energy_above_hull_meV_per_atom": 59, "magnetic_order": "none"}, "notes_on_the_results": {"notes": ["The plasma frequency is 3.63 eV along a, 3.32 along b and 2.96 along c, with a root mean square of 3.32. On their own k-mesh, these sums have 0.19 states per eV and atom at the Fermi level.", "The resistivity times λ is 32.0 × 10⁻¹⁶ Ω m² along a, 38.0 along b and 44.5 along c, with a harmonic mean of 37.5."]}, "run_times": {"this_property": ["r²SCAN+rVV10 single point with band energies, 7 runs (12 atoms, 128 k-points): from 11 s (bands at 52 k-points) to 38 s (bands at 720 k-points) on 16 vCPUs (AMD EPYC), summing to 2.7 min.", "BoltzTraP2, band interpolation and Boltzmann transport, 4 runs (12 atoms): from 4 s (4 bands, 52 irreducible k-points) to 9 s (6 bands, 720 irreducible k-points) on 4 vCPUs (AMD EPYC), summing to 26 s.", "Together these used 45 vCPU-minutes."]}}